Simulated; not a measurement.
{"material": "amorphous SiO₂/largely crystalline HfO₂ with an oxide layer of Be", "family": "dipole layers between amorphous silica and largely crystalline hafnia", "design": {"dopant": "Be", "codopant": null, "share": 50}, "added_cations_1e14_per_cm2": {"Be": 7.26}, "method": "Learned potentials made this structure. NEP89 quenched the two films, and PET-MAD relaxed them, and then, with every mass set to 25 u, melted the middle of the stack at 5000 K, held it at 3200 K for 4.5 ps, cooled it to 1400 K in 9 ps and then to 100 K, and relaxed it. r²SCAN at 500 eV (PAW, Γ point, dipole correction) then relaxed it for up to 12 steps, towards 0.12 eV/Å. Atoms tagged 0 stayed where the potentials put them, and those tagged 2 moved as one body. The undoped stacks' and crystalline oxides' values were calculated beforehand in the DFT code, with the same PAW files. A threshold shift is the vacuum step of a blank, which is the same stack with a layer of HfO₂, less this stack's.", "check_against_measurements": "This method missed its check: for six elements, differences between mean shifts were 0.32 V off, where 0.25 was allowed and predicting no change gives 0.44. That supports a large change's direction, and not its size. The other quantities are unchecked. No measured shift was compared for Be.", "limits": "There is no silicon channel, gate metal or fixed charge, and the layer was put at the interface by hand. The potentials have no explicit long-range electrostatics. PET-MAD's energies favour large dipoles more than r²SCAN's do, so it probably exaggerates differences between layers. The slab's free faces can set its gap. The melt's height is fixed by an assumed volume for each oxide, which the added thickness mostly repeats.", "note": "This is one small glass. Its step scatters from glass to glass by 0.6 to 1.2 V, depending on the layer, so only the mean of many is a prediction. A state's shares are as the DFT code divides it among the atoms, and another division would give other shares.", "zero_of_the_shifts": "The blank only adds HfO₂ to HfO₂, which should shift nothing, yet its vacuum step lies 0.26 ± 0.05 V from that of the stack with no layer, for an unknown cause. So the zero of these shifts is unsure by about that much, and those from the blank were mostly more negative than the measured ones.", "threshold_shift_of_all_cells_V": {"mean": 0.151, "standard_error": 0.078, "cells": 127, "mean_from_the_stack_with_no_layer": 0.411}, "r2SCAN": {"vacuum_step_hafnia_less_silica_eV": -2.348, "slab_gap_eV": 4.156, "highest_filled_state_shares": {"Si": 0.01, "O": 0.94, "Hf": 0.05, "Be": 0.01}, "lowest_empty_state_shares": {"Si": 0.0, "O": 0.39, "Hf": 0.61, "Be": 0.0}, "threshold_shift_V": 0.553, "largest_force_left_eV_per_angstrom": 0.104, "dopants": {"Be": {"effective_coordination_number": 3.14, "oxygen_bond_angstrom": 1.579, "share_of_its_oxygens_on_Si": 0.32, "share_of_its_oxygens_on_Hf": 0.79}}, "Si_O_Si_bridges": 40, "oxygens_on_one_Si": 16, "O_O_bonds": 0}, "structure_from_the_learned_potentials": {"cell_angstrom": [10.5, 10.5, 28.0], "elements": "Si O O Si O O Si O O O O O O O O O O O Si Si O Si O O O O Si Si O O Si O O Si Si O Si O Si Si O O O O Si Si O O O O O O O Si Si O O O Si Si Si O O Si O O O Si O O O Si O O O O Hf O O O O Hf O O O O Hf O O O O O O Hf O Hf O O Hf O O O O Hf Hf Hf Hf Hf O Hf Hf Hf Hf O Hf Hf Hf O Hf O O O O Hf O Hf O O O O O O O O O O Hf O O Hf O Hf O O O Be Be Be O O Be Be Be O Be Be O O O O", "tags": "0010011010001101100100001001101110110010011110000110110111001001011101011112112111121122221212222122122211212111212211221112211122121222112221121111111111111111", "positions_angstrom": [[9.808, 4.388, 6.269], [6.827, 3.411, 8.063], [10.032, 7.025, 12.417], [0.954, 9.727, 6.716], [6.502, 7.398, 5.72], [4.836, 6.785, 10.204], [3.018, 4.525, 9.51], [2.878, 5.903, 8.625], [8.635, 7.506, 10.065], [0.759, 0.532, 5.73], [5.803, 4.938, 6.272], [9.678, 7.114, 7.724], [4.791, 6.491, 12.884], [2.866, 2.187, 11.783], [9.866, 4.404, 7.884], [3.081, 8.443, 9.364], [5.496, 4.762, 14.85], [4.779, 7.23, 7.557], [6.358, 0.833, 6.704], [9.51, 1.829, 10.768], [8.28, 4.0, 5.874], [10.03, 7.358, 6.161], [0.396, 3.266, 5.776], [7.738, 0.859, 7.603], [6.576, 4.137, 10.598], [0.888, 8.255, 6.035], [6.811, 3.658, 6.466], [10.057, 7.125, 10.829], [2.312, 10.019, 11.482], [4.859, 0.7, 7.42], [0.042, 4.339, 9.344], [2.72, 7.421, 11.721], [5.91, 2.816, 12.807], [3.263, 0.778, 7.855], [5.836, 3.33, 9.343], [3.334, 4.922, 11.081], [3.914, 7.117, 8.9], [10.159, 9.804, 7.738], [6.749, 2.705, 11.452], [6.037, 6.415, 6.915], [4.265, 3.652, 8.882], [7.578, 3.483, 17.335], [5.986, 1.904, 10.197], [1.59, 3.786, 9.344], [3.97, 6.374, 11.541], [0.844, 1.93, 6.581], [7.196, 6.24, 8.074], [6.655, 10.052, 5.723], [10.175, 5.834, 5.594], [1.328, 6.45, 14.544], [0.041, 5.727, 10.148], [2.39, 1.992, 7.144], [0.618, 8.297, 10.387], [2.133, 1.064, 10.885], [7.415, 8.677, 6.117], [0.533, 1.373, 11.13], [9.627, 3.294, 10.14], [2.883, 0.981, 9.44], [9.21, 0.554, 8.25], [8.287, 7.394, 8.492], [2.143, 7.616, 15.44], [6.299, 2.237, 5.86], [8.869, 8.301, 5.473], [2.169, 8.56, 10.718], [10.222, 1.77, 7.781], [7.345, 6.979, 14.361], [8.241, 2.075, 11.789], [8.68, 1.184, 15.359], [7.6, 8.695, 7.76], [9.001, 0.608, 9.829], [2.43, 9.941, 7.384], [8.375, 7.245, 15.518], [4.525, 4.374, 17.245], [4.127, 8.325, 17.952], [6.375, 5.243, 18.87], [6.288, 8.856, 22.516], [4.362, 1.306, 18.436], [9.793, 7.738, 18.422], [2.79, 8.859, 22.518], [9.712, 5.222, 18.799], [9.772, 0.04, 14.988], [3.11, 2.331, 13.716], [9.779, 7.836, 15.026], [4.534, 6.454, 20.513], [6.03, 6.82, 16.805], [2.749, 4.006, 14.91], [4.533, 2.456, 22.089], [9.786, 6.418, 22.474], [1.036, 9.178, 20.704], [2.786, 3.604, 22.527], [8.618, 5.905, 16.476], [6.284, 1.163, 22.46], [1.275, 7.88, 16.864], [2.787, 10.293, 20.984], [1.028, 1.208, 20.504], [6.288, 10.294, 20.987], [4.532, 1.203, 20.504], [0.968, 0.285, 16.721], [9.788, 10.298, 20.99], [9.788, 8.861, 22.522], [8.238, 0.625, 16.871], [4.537, 9.176, 20.698], [8.037, 1.207, 20.508], [4.538, 7.71, 22.094], [7.763, 1.727, 18.478], [9.479, 4.01, 16.921], [1.034, 2.456, 22.094], [5.397, 6.785, 14.744], [6.281, 3.605, 22.517], [0.831, 6.375, 18.283], [9.982, 9.303, 17.063], [7.906, 6.724, 18.374], [8.039, 7.71, 22.095], [6.432, 7.876, 18.981], [6.284, 5.044, 20.993], [2.785, 5.045, 21.0], [4.679, 6.484, 18.297], [2.725, 2.632, 18.142], [1.037, 7.712, 22.099], [9.784, 1.165, 22.465], [5.897, 2.597, 18.699], [2.74, 0.166, 18.923], [4.899, 0.401, 16.741], [9.786, 5.048, 21.001], [8.04, 6.456, 20.512], [5.851, 9.02, 17.356], [9.983, 10.388, 18.804], [6.304, 0.086, 18.817], [8.037, 3.93, 20.707], [8.04, 9.179, 20.702], [2.749, 5.423, 18.757], [2.787, 6.417, 22.47], [3.993, 0.389, 13.583], [2.782, 1.163, 22.455], [1.036, 3.931, 20.712], [6.29, 6.414, 22.465], [5.506, 0.431, 14.834], [5.62, 8.97, 15.228], [4.532, 3.927, 20.702], [8.034, 2.458, 22.094], [9.784, 3.607, 22.526], [1.052, 1.31, 18.429], [0.884, 4.978, 16.705], [1.032, 6.459, 20.516], [9.418, 2.643, 15.437], [4.314, 4.044, 15.651], [0.72, 0.503, 15.209], [5.761, 3.441, 14.154], [4.761, 2.486, 15.022], [2.216, 8.964, 14.594], [3.176, 4.09, 17.975], [6.116, 3.956, 17.919], [1.723, 5.103, 15.32], [7.332, 1.121, 14.5], [0.028, 7.122, 13.825], [2.608, 10.19, 13.813], [3.508, 6.809, 15.78], [1.718, 1.032, 14.197], [8.018, 8.385, 16.739], [9.86, 2.524, 18.278]]}, "structure_after_r2SCAN": {"cell_angstrom": [10.5, 10.5, 28.0], "elements": "Si O O Si O O Si O O O O O O O O O O O Si Si O Si O O O O Si Si O O Si O O Si Si O Si O Si Si O O O O Si Si O O O O O O O Si Si O O O Si Si Si O O Si O O O Si O O O Si O O O O Hf O O O O Hf O O O O Hf O O O O O O Hf O Hf O O Hf O O O O Hf Hf Hf Hf Hf O Hf Hf Hf Hf O Hf Hf Hf O Hf O O O O Hf O Hf O O O O O O O O O O Hf O O Hf O Hf O O O Be Be Be O O Be Be Be O Be Be O O O O", "tags": "0010011010001101100100001001101110110010011110000110110111001001011101011112112111121122221212222122122211212111212211221112211122121222112221121111111111111111", "positions_angstrom": [[9.808, 4.388, 6.269], [6.827, 3.411, 8.063], [10.167, 6.814, 12.399], [0.954, 9.727, 6.716], [6.502, 7.398, 5.72], [4.834, 6.728, 10.195], [2.994, 4.503, 9.47], [2.878, 5.903, 8.625], [8.656, 7.433, 10.076], [0.759, 0.532, 5.73], [5.803, 4.938, 6.272], [9.678, 7.114, 7.724], [4.832, 6.207, 12.847], [2.932, 1.983, 11.832], [9.866, 4.404, 7.884], [3.088, 8.429, 9.362], [5.745, 4.115, 14.706], [4.779, 7.23, 7.557], [6.358, 0.833, 6.704], [9.518, 1.777, 10.77], [8.28, 4.0, 5.874], [10.03, 7.358, 6.161], [0.396, 3.266, 5.776], [7.738, 0.859, 7.603], [6.459, 3.951, 10.693], [0.888, 8.255, 6.035], [6.811, 3.658, 6.466], [10.089, 7.019, 10.815], [2.295, 9.928, 11.437], [4.859, 0.7, 7.42], [0.049, 4.268, 9.323], [2.788, 7.375, 11.734], [5.793, 2.234, 12.704], [3.263, 0.778, 7.855], [5.815, 3.262, 9.32], [3.277, 4.859, 11.045], [3.914, 7.117, 8.9], [10.159, 9.804, 7.738], [6.679, 2.438, 11.372], [6.037, 6.415, 6.915], [4.265, 3.652, 8.882], [7.863, 2.708, 17.217], [5.994, 1.754, 10.023], [1.593, 3.723, 9.286], [3.976, 6.263, 11.517], [0.844, 1.93, 6.581], [7.196, 6.24, 8.074], [6.655, 10.052, 5.723], [10.175, 5.834, 5.594], [1.599, 5.828, 14.394], [0.083, 5.656, 10.106], [2.39, 1.992, 7.144], [0.634, 8.201, 10.388], [2.124, 0.968, 10.878], [7.415, 8.677, 6.117], [0.544, 1.337, 11.142], [9.628, 3.239, 10.136], [2.875, 0.964, 9.436], [9.21, 0.554, 8.25], [8.287, 7.394, 8.492], [2.438, 6.943, 15.339], [6.299, 2.237, 5.86], [8.869, 8.301, 5.473], [2.18, 8.478, 10.712], [10.222, 1.77, 7.781], [7.628, 6.254, 14.249], [8.215, 1.986, 11.759], [8.947, 0.446, 15.169], [7.6, 8.695, 7.76], [9.017, 0.558, 9.828], [2.43, 9.941, 7.384], [8.619, 6.499, 15.444], [4.827, 3.64, 17.155], [4.402, 7.557, 17.858], [6.673, 4.454, 18.746], [6.572, 8.04, 22.386], [4.628, 0.546, 18.31], [10.082, 6.951, 18.301], [3.074, 8.043, 22.387], [10.006, 4.426, 18.673], [10.062, -0.671, 14.81], [3.473, 1.723, 13.664], [10.043, 7.137, 15.044], [4.819, 5.637, 20.383], [6.287, 6.091, 16.686], [3.078, 3.352, 14.869], [4.817, 1.64, 21.959], [10.07, 5.601, 22.344], [1.321, 8.362, 20.574], [3.07, 2.788, 22.397], [8.857, 5.143, 16.37], [6.568, 0.347, 22.33], [1.571, 7.141, 16.774], [3.071, 9.477, 20.854], [1.313, 0.392, 20.374], [6.573, 9.478, 20.857], [4.816, 0.387, 20.374], [1.215, -0.499, 16.608], [10.072, 9.481, 20.86], [10.072, 8.045, 22.392], [8.438, -0.102, 16.665], [4.822, 8.36, 20.568], [8.321, 0.391, 20.378], [4.822, 6.894, 21.964], [8.057, 0.927, 18.334], [9.748, 3.241, 16.782], [1.318, 1.639, 21.964], [5.662, 6.136, 14.625], [6.565, 2.788, 22.387], [1.11, 5.588, 18.153], [10.288, 8.481, 16.915], [8.182, 5.955, 18.279], [8.323, 6.894, 21.965], [6.692, 7.079, 18.884], [6.569, 4.228, 20.863], [3.069, 4.229, 20.87], [4.965, 5.716, 18.182], [3.001, 1.864, 18.011], [1.321, 6.896, 21.969], [10.069, 0.349, 22.335], [6.19, 1.806, 18.582], [3.023, -0.614, 18.794], [5.177, -0.366, 16.638], [10.071, 4.231, 20.87], [8.324, 5.64, 20.382], [6.122, 8.263, 17.256], [10.227, 9.616, 18.676], [6.607, -0.71, 18.7], [8.321, 3.114, 20.577], [8.325, 8.362, 20.572], [3.013, 4.628, 18.628], [3.071, 5.6, 22.34], [4.298, -0.266, 13.492], [3.067, 0.346, 22.325], [1.32, 3.115, 20.582], [6.574, 5.598, 22.335], [5.809, -0.277, 14.736], [5.931, 8.263, 15.124], [4.816, 3.111, 20.572], [8.319, 1.642, 21.964], [10.068, 2.79, 22.396], [1.321, 0.514, 18.307], [1.128, 4.274, 16.529], [1.317, 5.642, 20.386], [9.685, 1.904, 15.286], [4.623, 3.371, 15.583], [0.994, -0.19, 15.101], [5.999, 2.754, 14.109], [5.123, 1.798, 15.053], [2.489, 8.338, 14.567], [3.461, 3.321, 17.835], [6.418, 3.169, 17.814], [2.014, 4.453, 15.182], [7.611, 0.421, 14.271], [0.29, 6.61, 13.74], [2.911, 9.603, 13.854], [3.774, 6.096, 15.677], [2.064, 0.429, 14.22], [8.269, 7.629, 16.672], [10.154, 1.746, 18.115]]}, "run_times": ["melt and quench of 2 cells with the learned potential PET-MAD, 64 runs (160 atoms): 2,552 to 5,423 s each on 4 vCPUs (AMD EPYC, Intel Xeon).", "r²SCAN relaxation, 127 runs (160 atoms): 100 to 763 s each on 16 vCPUs (AMD EPYC, Intel Xeon).", "HSE06 single point, 4 runs (160 atoms): 381 to 795 s each on 16 vCPUs (AMD EPYC, Intel Xeon)."]}